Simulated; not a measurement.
{"material": "amorphous In₈₇Zn₁₃ oxide", "nominal_atomic_percent": {"In": 35.73, "O": 58.93, "Zn": 5.34}, "how_its_cells_were_made": "The learned potential PET-MAD-S 1.6 cooled 6 melts of about 101 atoms (starting temperature 3100 to 3400 K) at 69 to 76 K/ps, with its pressure corrected to DFT's, to 45% of their starting temperature, and then to 300 K in a few ps. VASP, in r²SCAN+rVV10 without spin, then relaxed each glass's atoms and volume at 0 K. Springs kept the hot anions from pairing. So fast a quench leaves more disorder than a real glass has, and the composition may really crystallise or unmix.", "cell": "Number 3 of 6. One cell's values scatter about the glass's.", "atoms_in_the_cell": {"In": 36, "O": 59, "Zn": 5}, "structure": {"method": "A learned potential's quench, last relaxed in r²SCAN+rVV10 by our DFT code.", "cubic_cell_side_angstrom": 10.95, "positions_angstrom": {"In": [[0.86, 1.89, 1.98], [2.19, 8.8, 1.85], [4.43, 6.49, 1.43], [10.68, 9.1, 7.67], [3.43, 2.27, 4.69], [9.63, 8.66, 1.08], [9.61, 0.74, 10.28], [6.79, 0.21, 8.56], [8.85, 0.53, 5.88], [1.38, 10.84, 4.82], [0.95, 3.77, 10.26], [1.63, 10.36, 10.1], [8.23, 0.28, 2.12], [3.75, 8.87, 4.54], [4.78, 0.12, 1.01], [1.89, 5.86, 4.07], [7.33, 8.08, 7.11], [5.19, 6.01, 8.53], [2.18, 6.8, 9.89], [0.15, 2.96, 5.16], [6.37, 3.17, 10.6], [3.8, 3.54, 1.74], [10.25, 5.93, 6.62], [6.88, 3.04, 3.26], [9.17, 3.39, 0.99], [10.37, 8.27, 4.4], [5.89, 8.5, 10.21], [5.71, 2.91, 6.89], [6.62, 8.43, 3.04], [5.66, 0.29, 4.21], [8.09, 5.49, 4.5], [4.07, 10.74, 7.39], [4.98, 5.63, 4.98], [8.88, 2.93, 8.13], [3.4, 2.26, 9.6], [9.02, 6.19, 9.65]], "O": [[7.75, 1.05, 4.11], [0.04, 1.32, 3.85], [10.23, 1.9, 6.83], [1.66, 1.49, 0.09], [1.84, 3.16, 8.41], [5.95, 6.52, 6.64], [0.33, 5.78, 10.01], [1.57, 8.54, 8.83], [7.37, 2.19, 1.4], [5.86, 9.24, 4.86], [3.41, 10.94, 3.76], [5.56, 4.65, 1.16], [4.98, 2.23, 3.2], [4.33, 7.05, 10.27], [6.45, 7.53, 1.12], [8.21, 10.04, 7.33], [7.79, 1.73, 9.62], [10.13, 2.76, 9.87], [2.13, 6.82, 1.09], [6.55, 4.05, 5.08], [9.57, 4.35, 5.33], [5.61, 4.01, 8.76], [4.65, 2.06, 0.35], [7.97, 4.6, 10.7], [3.27, 9.86, 0.4], [3.27, 6.94, 5.25], [4.16, 8.25, 2.59], [3.7, 5.28, 3.13], [2.56, 0.52, 8.61], [9.41, 7.58, 8.12], [5.03, 1.46, 8.44], [1.83, 1.65, 5.89], [2.25, 2.98, 3.1], [6.0, 10.48, 10.42], [8.77, 7.24, 5.46], [6.43, 6.45, 3.63], [8.54, 10.15, 0.24], [2.95, 4.12, 10.8], [7.0, 7.11, 9.13], [1.21, 4.73, 5.72], [9.89, 1.34, 1.35], [4.84, 1.15, 5.88], [7.49, 1.81, 6.97], [0.52, 9.48, 0.75], [0.12, 6.55, 3.26], [2.73, 9.59, 6.25], [10.47, 10.07, 5.71], [4.02, 3.92, 6.0], [1.32, 9.05, 3.72], [0.19, 3.95, 1.37], [3.05, 6.13, 8.04], [5.58, 9.37, 7.99], [8.27, 4.53, 2.62], [0.54, 7.55, 6.24], [8.81, 9.12, 2.99], [10.85, 10.86, 8.85], [9.11, 4.92, 8.0], [6.24, 10.45, 2.34], [9.33, 6.69, 0.77]], "Zn": [[2.52, 4.47, 7.16], [0.23, 5.96, 1.34], [2.38, 7.7, 6.97], [7.36, 5.78, 1.32], [1.0, 1.44, 7.75]]}}, "density": {"method": "The volume that VASP's r²SCAN+rVV10 gave after the learned potential's quench.", "known_error": "It was 4% from the measured density (root mean square) in 45 oxide glasses and dense films.", "g_per_cm3": 6.83}, "thermal_conductivity": {"method": "Calculated by the harmonic theory of Allen and Feldman, in r²SCAN+rVV10 without spin, by our plane-wave PAW DFT code. That relaxed the cell's atoms again at its volume, to 0.003 eV/Å, and found its force constants by perturbation theory, at 500 eV and Γ. They were interpolated to 4×4×4 wavevectors, with the long-ranged forces of the Born charges. A mode's diffusivity sums its couplings to the others by the heat flux, and we gave that sum's delta function a Gaussian's standard deviation of 0.99 meV, which is four spacings of the lower half of the modes. The modes have Bose–Einstein statistics, and the structure is frozen at every temperature. Anharmonicity, the long free paths of sound waves, any electrons' heat and a film's interfaces are left out.", "known_error": "It usually reads low, and it failed its check on films. For about 55 bulk oxide glasses at room temperature, it gave a median 0.8 of the measured value, and 0.65 to 1.1 for eight in ten. About a quarter of those were measured as diffusivities, which we multiplied by our own heat capacities. For 19 oxide and nitride films the median was 0.8 too, but that range was 0.5 to 1.6, and it predicted the changes between one laboratory's films no better than assuming none. In–Zn and In–Ga–Zn oxides read 0.45 to 0.75, and no oxide of Hf or Zr could be checked. Other temperatures are nearly unchecked, and the cold values can be much lower still, as Si₃N₄'s was at 100 K.", "at_300_k_w_per_m_k": 0.819, "along_x_y_and_z_at_300_k_w_per_m_k": [0.818, 0.821, 0.819], "by_temperature_w_per_m_k": {"100 K": 0.457, "150 K": 0.604, "200 K": 0.705, "250 K": 0.773, "300 K": 0.819, "400 K": 0.873, "500 K": 0.902, "600 K": 0.919}}, "dielectric_response": {"method": "Perturbation theory in r²SCAN+rVV10 by our DFT code, on a shifted 2×2×2 mesh, with the ions' part from the harmonic modes at Γ. One soft mode can dominate that part in a cell.", "known_error": "These weren't themselves checked against measurements. In 356 oxide cells both constants were a median 2% above those of a method in VASP, whose static constant erred by about 25% against measured oxides. That one was 1.6 to 1.8 times too high for five of nine films with much La or Zr, and only 0.4 to 0.6 of the four highest measured constants, those of Nb₂O₅, SrTa₂O₆, LaLuO₃ and a bismuth borate.", "electronic_dielectric_constant": 4.59, "static_dielectric_constant": 16.7, "mean_born_charges_e": {"In": 3.24, "O": -2.17, "Zn": 2.25}}, "run_times": ["r²SCAN+rVV10 relaxation, perturbation theory with a field and Allen–Feldman sums in our DFT code (100 atoms): 828 s on 16 vCPUs (AMD EPYC)."]}